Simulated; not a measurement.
{"formula": "CsPtNpS3", "space_group": "Cmcm", "property": "relaxed structure and formation energy", "method": {"name": "r²SCAN+rVV10", "program": "dft", "known_error": "On compounds of Pa to Cm in our tests, with or without rVV10, it missed over 50 measured formation enthalpies by 0.07 to 0.08 eV per atom and 147 volumes by 2.2% on average."}, "notes": ["A learned potential took the relaxation's first steps, and DFT finished it. No distortion of lower symmetry was looked for, except any that an order of spins or orbitals brings, so the crystal may be unstable against one.", "The values with spin–orbit coupling rest on a further run, with no atom moved and the spins started along c. All the others leave it out. With Pa to Cm we haven't tested the coupling's effect on the formation energy against measurement, and it can differ much between functionals and between programs.", "The hull is built from a list of measured and predicted phases of these elements, in the same method. Most of those were relaxed by a learned potential and then loosely by DFT, which in a few left the potential's cell as it was.", "In our tests the cohesive energies of 22 transition metals missed by 0.4 eV per atom on average, and a compound carries its elements' errors in proportion.", "In our tests the cohesive energies of Th to Cm missed by up to 1 eV per atom.", "The states at the Fermi level are averaged over about 0.1 eV.", "A label such as S1 counts that element's sites, in the structure's order.", "The formation energy is relative to bcc Cs, fcc Pt, α-Np and orthorhombic S₈.", "Our list of phases has no other structure of this formula, so none was compared.", "A partly filled 5f shell has several states in r²SCAN, and a calculation can end in one that is up to 0.1 eV per atom above the lowest, with another gap and another ranking of the magnetic orders.", "The moments on neptunium are the spins alone, without the orbital moment, which opposes the spin and is usually as large or larger. The real moments on neptunium, and their order, may be quite different, or they may vanish.", "Neptunium has no stable isotope, so this crystal is radioactive.", "r²SCAN puts the filled 5f levels of neptunium too high and the empty ones too low, which can close a gap, and then makes its magnetic order unreliable.", "r²SCAN+rVV10 can give a metal moments that are too large, or that the real one lacks, and can choose the wrong order."], "caution": "Some of these results are doubtful; see the notes after them.", "structure": {"cell": {"a": 3.871, "b": 15.357, "c": 10.334}, "sites": [["Cs", "4c", 0, 0.2589, 0.25], ["Pt", "4c", 0, 0.5355, 0.25], ["Np", "4a", 0, 0, 0], ["S", "4c", 0, 0.9475, 0.25], ["S", "8f", 0, 0.3802, 0.5503]], "relaxed_in": "r²SCAN+rVV10", "before_relaxation": {"source": "a calculated one from the Alexandria database", "space_group": "Cmcm", "cell": {"a": 3.974, "b": 15.574, "c": 10.233}, "sites": [["Cs", "4c", 0, 0.2565, 0.25], ["Pt", "4c", 0, 0.5358, 0.25], ["Np", "4a", 0, 0, 0], ["S", "4c", 0, 0.9481, 0.25], ["S", "8f", 0, 0.3867, 0.5463]]}}, "values": {"formation_energy_eV_per_atom": -1.392, "energy_above_hull_meV_per_atom": 84, "cohesive_energy_eV_per_atom": 4.9, "band_gap_eV": 0.0, "states_at_fermi_level_per_eV_per_atom": 0.31, "unenhanced_sommerfeld_coefficient_mJ_per_K2_per_mol_of_atoms": 0.72, "density_g_per_cm3": 7.15, "volume_Å3_per_atom": 25.6, "magnetic_order": "ferromagnetic", "kind_of_order_is_decided_in_this_method": false, "net_moment_μB_per_formula_unit": 2.64, "formation_energy_with_spin_orbit_eV_per_atom": -1.376, "band_gap_with_spin_orbit_eV": 0.0, "states_at_fermi_level_with_spin_orbit_per_eV_per_atom": 0.38, "dimensions_of_bonding": 3, "is_polar": false, "nearest_neighbours_Å": {"Pt–S": 2.36, "Np–S": 2.71, "Cs–S": 3.48}, "neighbours": {"Cs": "8 S (2 at 3.48, 4 at 3.54 and 2 at 3.62 Å)", "Pt": "4 S (2 at 2.36 and 2 at 2.44 Å) and 4 Np at 3.27 Å [PtS₄ tetrahedron, angles 108 to 116°]", "Np": "6 S (2 at 2.71 and 4 at 2.72 Å) and 4 Pt at 3.27 Å [NpS₆ octahedron]", "S1": "2 Pt at 2.36 Å (110° apart), 2 Np at 2.71 Å and 2 Cs at 3.48 Å", "S2": "1 Pt at 2.44 Å, 2 Np at 2.72 Å and 3 Cs (2 at 3.54 and 1 at 3.62 Å)"}, "shortest_distances_of_other_pairs_Å": {"Cs–Cs": 3.87, "Pt–Pt": 3.87, "Np–Np": 3.87, "Cs–Pt": 3.94}, "lowest_mixture_of_other_formulas": [{"formula": "Cs2Pt3NpS6", "space_group": "Fmmm", "share_of_atoms": 0.591, "formation_energy_eV_per_atom": -1.175, "structure_is_by_analogy": true}, {"formula": "CsNpS2", "space_group": "P6_3/mmc", "share_of_atoms": 0.273, "formation_energy_eV_per_atom": -1.926, "structure_is_from": "Alexandria"}, {"formula": "Np2S3", "space_group": "Pnma", "share_of_atoms": 0.114, "formation_energy_eV_per_atom": -2.137, "structure_is_from": "the Materials Project"}, {"formula": "NpPt5", "space_group": "P6/mmm", "share_of_atoms": 0.023, "formation_energy_eV_per_atom": -0.609, "structure_is_by_analogy": true}], "energy_above_that_mixture_meV_per_atom": 84}, "notes_on_the_results": {"notes": ["Through its 4 S, Pt shares edges with 4 Np, and corners with 2 Pt (Pt–S–Pt 110°). Through its 6 S, Np shares edges with 4 Pt and 2 Np, and corners with 2 Np (Np–S–Np 145°). That count leaves out Cs.", "The magnetic order is undecided, since the lowest states are too close to rank with confidence."]}, "run_times": {"relaxation_and_ground_state": ["The learned potential PET-OMat, first guess at the structure, which DFT may not use (12 atoms): 4 s on 4 vCPUs (AMD EPYC).", "r²SCAN+rVV10 single point, 2 runs (12 atoms): 52 s (120 k-points, light settings) and 2.9 min (48 k-points, spin-polarised) on 4 vCPUs (Intel Xeon).", "r²SCAN+rVV10 single point, 18 runs (spin-polarised): from 30 s (12 atoms, 192 k-points, light settings) to 4.7 min (24 atoms, 90 k-points, light settings) on 16 vCPUs, summing to 31 min.", "r²SCAN+rVV10 relaxation (12 atoms, 120 k-points, spin-polarised, 8 steps): 3.9 min on 16 vCPUs (Intel Xeon).", "r²SCAN+rVV10 single point with band energies (12 atoms, 320 k-points, bands at 160 k-points, spin-polarised): 1.9 min on 16 vCPUs (Intel Xeon).", "r²SCAN+rVV10 single point with density of states (12 atoms, 81 k-points, 648-point k-mesh for the density of states, spin-polarised): 62 s on 16 vCPUs (Intel Xeon).", "r²SCAN+rVV10+SOC single point with density of states (12 atoms, 81 k-points, 648-point k-mesh for the density of states): 6.0 min on 16 vCPUs (Intel Xeon).", "Together these used 12 vCPU-hours."]}}